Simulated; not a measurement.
{"conductor": "Cu (fcc)", "boundary": "Σ29 (423)[11-2] symmetric tilt boundary", "disorientation_deg": 46.4, "series": ["The resistance of grain boundaries in Cu (fcc): symmetric tilt about [11-2]", "The resistance of the Σ29 (423)[11-2] symmetric tilt boundary in cubic conductors"], "method": "Landauer transmission at zero bias between two semi-infinite perfect crystals, from plane-wave PAW DFT in our DFT code, in r²SCAN, PBEsol and LAK (the meta-GGA of Lebeda, Aschebrock and Kümmel), all on one structure. The junction's potential comes from a slab of 144 atoms, with about 15 Å or more of each crystal, k-points that span 38 Å or more, a Gaussian smearing of 0.1 eV and no search for lower electronic states. The program then solved that slab again with Fermi–Dirac occupations at 300 K, on k-points that it chose for an error of 1% in the resistance (92 inequivalent ones in r²SCAN, where the table of runs counts the first run's). Each crystal's potential comes from a bulk run of its own. The plane waves fade out smoothly around 450 eV in r²SCAN, 360 eV in PBEsol and 570 eV in LAK. The conductance per area, G, is averaged over the electrons' energies at 300 K, with the atoms at rest, and is summed over 758 inequivalent k-points in r²SCAN, which the program refined. With G₁ and G₂ the perfect crystals' ballistic conductances, the specific resistance is 1/G − (1/G₁ + 1/G₂)/2, a formula that takes the arriving electrons' directions to be randomised. 1 fΩ m² is 10⁻¹⁵ Ω m².", "structure_found_by": "The clean boundary is flat, ordered and at 0 K. 1,252 trials on interatomic potentials, ranked by the learned potential PET-MAD, proposed its forms. r²SCAN relaxed the best in a periodic bicrystal, whose boundaries are about 12 Å apart, and this is the lowest that ended soundly, or the simplest that ties with it. It was then set between two perfect crystals at r²SCAN's lattice, which were held at the offset of that bicrystal's grains, and r²SCAN relaxed the 18 Å between them again, in a slab with about 7 Å or more of each.", "tests": "On 15 ordered grain boundaries in 11 conductors, 25 Å of each crystal in the slab changed the resistance by at most 0.5%. Relaxing a region about 10 Å thicker around each of those boundaries changed its resistance by at most 2%. As a second code, SIESTA with TBtrans repeated 200 of our smaller ordered boundaries in PBEsol, on the same structures and by the same formula. Of those, 95 had a guest, and 183 were drawn at random. It gave no result on 2 more. Our DFT code's whole resistance differed from SIESTA's by a median 1.3%, and by at most 20%.", "lab_check": "This method missed its lab check. As a share of what measured polycrystals show for each boundary crossed, which is itself uncertain by up to twofold, the median resistance of clean coincidence boundaries was about 90% in Al, 20% in Cu and 20% in Ni. Against less certain measurements it was about 50% in Au and 80% in Mo. Aluminium's coherent twin resisted 9 times as much as in its one measurement, in each of two programs. Earlier studies by this method missed too, as real boundaries in bulk metals resisted more than the calculated ones.", "results": {"r²SCAN": {"specific_resistance_fOhm_m2": 0.252, "conductance_per_fOhm_m2": 0.8788, "perfect_crystal's_ballistic_conductance_per_fOhm_m2": 1.13, "percent_of_channels_reflected": 22.1, "program's_estimate_of_the_k_sum's_error_in_the_conductance_percent": 0.6}, "PBEsol": {"specific_resistance_fOhm_m2": 0.249, "conductance_per_fOhm_m2": 0.8816, "perfect_crystal's_ballistic_conductance_per_fOhm_m2": 1.13, "percent_of_channels_reflected": 22.0, "program's_estimate_of_the_k_sum's_error_in_the_conductance_percent": 0.5}, "LAK": {"specific_resistance_fOhm_m2": 0.261, "conductance_per_fOhm_m2": 0.8711, "perfect_crystal's_ballistic_conductance_per_fOhm_m2": 1.13, "percent_of_channels_reflected": 22.7, "program's_estimate_of_the_k_sum's_error_in_the_conductance_percent": 0.5}}, "range_across_methods_as_percent_of_their_mean": 4.6, "resistivity_that_one_such_boundary_across_a_line_every_10_nm_would_add_uOhm_cm": {"r²SCAN": 2.52, "PBEsol": 2.49, "LAK": 2.61}, "the_boundary": {"about": "In r²SCAN, for the clean boundary in the periodic bicrystal. A bond joins atoms within 3.05 Å. An atom is disturbed if its neighbours lie, as a root mean square, over a tenth of the shortest bond from their places in either grain.", "lattice_constants_A": [3.576, 3.576, 3.576], "energy_J_m2": 0.962, "excess_volume_A3_per_A2": 0.26, "repeat's_area_A2": 34.4, "the_boundary's_plane_is": "a glide plane", "disturbed_atoms_per_nm2": 40.7, "net_bonds_missing_per_nm2": 23.2, "shortest_distances_A": {"bicrystal": {"Cu–Cu": 2.33}, "bulk": {"Cu–Cu": 2.53}}}, "its_electrons": {"method": "r²SCAN", "percent_reflected_at_0.15_eV_below_the_Fermi_level_at_it_and_0.15_eV_above": [22, 22, 23], "least_and_most_Bader_charge_e": {"between_the_crystals": {"Cu": [-0.08, 0.03]}, "in_the_lower_crystal": {"Cu": 0.0}}}, "structure": {"repeat_in_the_plane_A": [[4.3793, 0.0, 0.0], [1.4598, 7.861, 0.0]], "lower_crystal": {"fills_the_heights_below_A": 3.118, "vectors_A": [[4.3793, 0.0, 0.0], [1.4598, 7.861, 0.0], [-2.1896, -1.2198, 0.332]], "atoms_A": [["Cu", 2.19, 6.506, 5.94]]}, "atoms_between_A": [["Cu", 3.648, 0.542, 3.28], ["Cu", 2.918, 7.181, 3.614], ["Cu", 5.109, 5.961, 3.948], ["Cu", 2.921, 4.744, 4.282], ["Cu", 0.731, 3.525, 4.615], ["Cu", 2.918, 2.308, 4.938], ["Cu", 0.723, 1.082, 5.267], ["Cu", 4.374, 7.721, 5.599], ["Cu", 2.189, 6.5, 5.941], ["Cu", 4.384, 5.284, 6.277], ["Cu", 2.193, 4.072, 6.614], ["Cu", 4.378, 2.843, 6.937], ["Cu", 2.186, 1.625, 7.24], ["Cu", 4.366, 0.397, 7.582], ["Cu", 3.645, 7.034, 7.932], ["Cu", 1.464, 5.834, 8.287], ["Cu", 3.662, 4.61, 8.601], ["Cu", 1.458, 3.393, 8.919], ["Cu", 3.637, 2.141, 9.251], ["Cu", 1.471, 0.944, 9.516], ["Cu", 5.067, 7.581, 9.93], ["Cu", 2.926, 6.336, 10.318], ["Cu", 5.112, 5.18, 10.629], ["Cu", 2.953, 3.902, 10.879], ["Cu", 0.709, 2.671, 11.2], ["Cu", 2.91, 1.526, 11.69], ["Cu", 0.743, 0.327, 11.689], ["Cu", 1.473, 4.258, 12.736], ["Cu", 3.639, 5.457, 12.734], ["Cu", 1.438, 6.601, 13.224], ["Cu", 3.682, 7.832, 13.546], ["Cu", 4.382, 1.25, 13.795], ["Cu", 2.196, 2.406, 14.107], ["Cu", 4.338, 3.65, 14.495], ["Cu", 2.201, 4.875, 14.909], ["Cu", 4.367, 6.072, 15.173], ["Cu", 2.188, 7.323, 15.506], ["Cu", 2.932, 0.68, 15.823], ["Cu", 0.734, 1.904, 16.138], ["Cu", 2.915, 3.103, 16.493], ["Cu", 5.096, 4.328, 16.843], ["Cu", 2.916, 5.556, 17.185], ["Cu", 5.108, 6.774, 17.488], ["Cu", 1.463, 0.142, 17.811], ["Cu", 3.654, 1.353, 18.148], ["Cu", 1.459, 2.57, 18.484], ["Cu", 3.644, 3.79, 18.826], ["Cu", 1.453, 5.013, 19.158], ["Cu", 3.648, 6.238, 19.487], ["Cu", 1.461, 7.456, 19.81], ["Cu", 2.191, 0.813, 20.143], ["Cu", 4.379, 2.031, 20.477], ["Cu", 2.188, 3.25, 20.811], ["Cu", 4.378, 4.472, 21.145]], "upper_crystal": {"fills_the_heights_above_A": 21.306, "vectors_A": [[-4.3793, 0.0, 0.0], [-1.4598, -7.861, 0.0], [2.1896, 1.2198, 0.332]], "atoms_A": [["Cu", 3.649, 1.355, 18.153]]}}, "run_times": ["r²SCAN relaxation between two leads, in our DFT code (96 atoms): 13 s on one H200.", "r²SCAN transmission in our DFT code (144 atoms): 207 s on one H200.", "PBEsol transmission in our DFT code (144 atoms): 173 s on one H200.", "LAK transmission in our DFT code (144 atoms): 331 s on one H200."]}